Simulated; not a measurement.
{"material": "amorphous Si₁O₁.₂₂N₀.₅₂ on InAlAs₂", "family": "amorphous insulators on silicon, germanium and other cubic channels", "design": {"channel": "InAlAs2", "host": "Si", "guest": null, "share": 0.2, "nitrogen": 0.3}, "what": "one periodic stack of amorphous Si₁O₁.₂₂N₀.₅₂ and InAlAs₂(001), with two interfaces", "formula": "Al24In24As40N36O82Si62", "method": "A stack is periodic, with two abrupt interfaces on InAlAs₂(001), and has no native oxide, interlayer, hydrogen or fixed charge. Both of the channel's faces end in Al and In. The insulator has just enough extra anions to take the electrons of the faces' cut bonds. The channel is an unstrained, ordered cell of eight atoms, and not a random alloy. The insulator was melted and quenched between the faces by the learned potential PET-MAD, with every mass set to 25 u, under restraints that keep the channel whole, its back bonds free of anions, the anions apart and the film unpolarised. Then r²SCAN relaxed it for up to about eight steps at one k-point, with the channel's inner planes held, and lined up the two sides by the potentials at their atoms. The insulator's edges are medians over 6 cells of the glass alone, which PET-MAD quenched and r²SCAN relaxed. They are from PBE0 with 1/ε∞ of exact exchange, in one snapshot of PET-MAD's zero-point and 300 K vibrations. The channel's edges are HSE06's at r²SCAN's lattice, with the valence edge raised as spin–orbit coupling raises r²SCAN's. The code is our DFT code, but for the channel's lattice and spin–orbit shift and the glass's ε∞, which are VASP's.", "check_against_measurements": {"summary": "This method failed its check, against internal photoemission from one group on 12 channels and photoemission from seven groups on silicon. Between channels, a change in the insulator's conduction edge over the channel's valence edge was 0.68 eV off (root mean square), where 0.5 was allowed and predicting no change gives 0.70. A change of insulator was 0.69 eV off for electrons, against 0.64, and 0.87 for holes, against 0.92. Without silica, both were about twice as far off as predicting no change. Against internal photoemission, the conduction edges of insulators other than silica lay 0.5 eV too low on silicon, on average, and 0.5 eV too high on germanium. Barriers for holes were 0.7 eV too high on average, and Al₂O₃'s and HfO₂'s on silicon 0.9 to 2.3 eV too high. Nine of the alloy channels weren't compared, SiGe among them. The channel's gap, which the barrier for electrons subtracts, is unchecked, as are the density, the permittivity and the bonds.", "properties": {}}, "caveats": ["The potential feels no long-range field, and it sets where the ions near the interface end up, and so the interface's dipole. Melting eight pairs again in r²SCAN moved their mean barriers by up to 0.7 eV, and the standard errors leave that out.", "A stack has a gap if r²SCAN gives it over 0.3 eV at its one k-point. The others are averaged in, and the mean is unsound if they are the majority.", "By our own rule, a cell is partly crystallised if its cations' strongest Bragg peak is over half a perfect crystal's. Glassy ones have 0.15 to 0.4 of it, and some lie between.", "The hybrid's gaps of these glasses can miss those of real films by about 2 eV either way. Silica's is 9.9 eV against a measured 8.9 (Afanas'ev and Stesmans, 2000)."], "this_stack": {"electron_barrier_ev": 2.238, "hole_barrier_ev": 2.976, "r2scan_gap_at_one_k_point_ev": 1.018}, "mean_of_all_stacks": {"electron_barrier_ev": 2.611, "hole_barrier_ev": 2.604, "percent_with_a_gap": 90.0}, "partly_crystallised": false, "strongest_bragg_peak_of_the_cations": 0.197, "mean_atom_of_the_channel_faces": {"bonds_to_insulator_anions": 1.938, "bonds_to_insulator_cations": 0.188, "bonds_along_the_face": 0.0, "share_with_under_four_bonds": 0.188}, "largest_force_left_ev_angstrom": 0.113, "quench_ps": 13.8, "structure_from_learned_potential": {"lattice_angstrom": [[11.771, 0.0, 0.0], [0.0, 11.771, 0.0], [0.0, 0.0, 32.898]], "sites_fractional": [["Al", 0.038, 0.0324, 0.4529], ["In", 0.2284, 0.2646, 0.4408], ["Al", 0.0395, 0.516, 0.4638], ["In", 0.2314, 0.7083, 0.4377], ["Al", 0.4938, 0.0298, 0.4508], ["In", 0.7547, 0.2293, 0.444], ["Al", 0.5322, 0.5489, 0.4466], ["In", 0.7603, 0.7476, 0.453], ["As", 0.1041, 0.3954, 0.3991], ["As", 0.389, 0.1466, 0.4016], ["As", 0.1169, 0.8778, 0.4064], ["As", 0.4045, 0.6389, 0.3959], ["As", 0.6245, 0.3816, 0.4067], ["As", 0.9079, 0.1253, 0.4013], ["As", 0.6165, 0.8862, 0.4094], ["As", 0.9035, 0.6319, 0.4073], ["Al", 0.0054, 0.2567, 0.3559], ["In", 0.2555, 0.0034, 0.3598], ["Al", 0.9996, 0.7531, 0.359], ["In", 0.2584, 0.5051, 0.3569], ["Al", 0.5104, 0.2622, 0.3578], ["In", 0.7535, 0.0004, 0.3603], ["Al", 0.5151, 0.7682, 0.3568], ["In", 0.7638, 0.5097, 0.3613], ["As", 0.1142, 0.125, 0.3131], ["As", 0.3858, 0.375, 0.3131], ["As", 0.1142, 0.625, 0.3131], ["As", 0.3858, 0.875, 0.3131], ["As", 0.6142, 0.125, 0.3131], ["As", 0.8858, 0.375, 0.3131], ["As", 0.6142, 0.625, 0.3131], ["As", 0.8858, 0.875, 0.3131], ["Al", 0.0, 0.0, 0.2683], ["In", 0.25, 0.25, 0.2683], ["Al", 0.0, 0.5, 0.2683], ["In", 0.25, 0.75, 0.2683], ["Al", 0.5, 0.0, 0.2683], ["In", 0.75, 0.25, 0.2683], ["Al", 0.5, 0.5, 0.2683], ["In", 0.75, 0.75, 0.2683], ["As", 0.1142, 0.375, 0.2236], ["As", 0.3858, 0.125, 0.2236], ["As", 0.1142, 0.875, 0.2236], ["As", 0.3858, 0.625, 0.2236], ["As", 0.6142, 0.375, 0.2236], ["As", 0.8858, 0.125, 0.2236], ["As", 0.6142, 0.875, 0.2236], ["As", 0.8858, 0.625, 0.2236], ["Al", 0.0, 0.25, 0.1789], ["In", 0.25, 0.0, 0.1789], ["Al", 0.0, 0.75, 0.1789], ["In", 0.25, 0.5, 0.1789], ["Al", 0.5, 0.25, 0.1789], ["In", 0.75, 0.0, 0.1789], ["Al", 0.5, 0.75, 0.1789], ["In", 0.75, 0.5, 0.1789], ["As", 0.1142, 0.125, 0.1342], ["As", 0.3858, 0.375, 0.1342], ["As", 0.1142, 0.625, 0.1342], ["As", 0.3858, 0.875, 0.1342], ["As", 0.6142, 0.125, 0.1342], ["As", 0.8858, 0.375, 0.1342], ["As", 0.6142, 0.625, 0.1342], ["As", 0.8858, 0.875, 0.1342], ["Al", 0.9965, 0.0018, 0.091], ["In", 0.2456, 0.2602, 0.0883], ["Al", 0.9956, 0.5055, 0.0869], ["In", 0.2481, 0.7518, 0.0923], ["Al", 0.4988, 0.0011, 0.0932], ["In", 0.7448, 0.2614, 0.0867], ["Al", 0.5004, 0.4942, 0.089], ["In", 0.7534, 0.7516, 0.0904], ["As", 0.1147, 0.3864, 0.0385], ["As", 0.387, 0.1231, 0.0517], ["As", 0.1111, 0.8741, 0.0483], ["As", 0.3911, 0.6366, 0.0497], ["As", 0.5984, 0.3706, 0.0398], ["As", 0.9038, 0.1343, 0.0436], ["As", 0.6198, 0.8873, 0.0489], ["As", 0.8881, 0.6388, 0.0435], ["Al", 0.0443, 0.2239, 0.9939], ["In", 0.2498, 0.0002, 0.0103], ["Al", 0.011, 0.7584, 0.9978], ["In", 0.24, 0.5484, 0.001], ["Al", 0.4916, 0.2075, 0.9952], ["In", 0.7257, 0.0469, 0.0109], ["Al", 0.5209, 0.7548, 0.0064], ["In", 0.7229, 0.5285, 0.0046], ["O", 0.7829, 0.9581, 0.5503], ["N", 0.3739, 0.3104, 0.8428], ["Si", 0.0899, 0.0928, 0.8732], ["O", 0.5514, 0.6023, 0.823], ["Si", 0.1313, 0.9264, 0.566], ["Si", 0.7987, 0.5035, 0.7435], ["Si", 0.0456, 0.5593, 0.5929], ["N", 0.1866, 0.5703, 0.4745], ["Si", 0.6263, 0.6459, 0.8604], ["O", 0.4174, 0.4985, 0.4729], ["O", 0.4713, 0.614, 0.7493], ["Si", 0.8793, 0.664, 0.5313], ["O", 0.0542, 0.4566, 0.5622], ["Si", 0.6256, 0.6191, 0.5256], ["O", 0.2563, 0.8004, 0.9131], ["N", 0.9297, 0.2034, 0.7297], ["Si", 0.7892, 0.2342, 0.7442], ["Si", 0.2455, 0.9959, 0.8059], ["Si", 0.2708, 0.1489, 0.942], ["Si", 0.9611, 0.8985, 0.9214], ["O", 0.331, 0.57, 0.5405], ["O", 0.9562, 0.9922, 0.7678], ["O", 0.8319, 0.2011, 0.4981], ["O", 0.8379, 0.7884, 0.7537], ["Si", 0.3465, 0.5546, 0.7475], ["Si", 0.8824, 0.7126, 0.6193], ["Si", 0.8279, 0.4628, 0.8662], ["N", 0.9699, 0.1233, 0.6512], ["O", 0.5267, 0.6868, 0.5524], ["O", 0.7562, 0.3702, 0.7473], ["N", 0.8413, 0.9179, 0.8913], ["Si", 0.6413, 0.0906, 0.6697], ["Si", 0.9492, 0.6298, 0.8162], ["Si", 0.4639, 0.0107, 0.8615], ["N", 0.2323, 0.8601, 0.7879], ["N", 0.7055, 0.7603, 0.687], ["Si", 0.2637, 0.0539, 0.505], ["Si", 0.8022, 0.8446, 0.8477], ["O", 0.7971, 0.5291, 0.6895], ["N", 0.954, 0.5319, 0.8555], ["Si", 0.5727, 0.3741, 0.5604], ["Si", 0.1429, 0.7569, 0.7685], ["O", 0.4782, 0.1316, 0.8845], ["N", 0.9633, 0.1094, 0.8428], ["N", 0.7093, 0.0106, 0.6328], ["N", 0.0832, 0.6444, 0.7946], ["N", 0.1937, 0.733, 0.6651], ["O", 0.3567, 0.7242, 0.6007], ["O", 0.5347, 0.4204, 0.7842], ["O", 0.0966, 0.2913, 0.684], ["O", 0.4421, 0.5322, 0.6081], ["Si", 0.1468, 0.7216, 0.9183], ["Si", 0.9244, 0.8865, 0.7376], ["O", 0.7741, 0.6263, 0.6256], ["N", 0.4315, 0.7698, 0.9602], ["O", 0.9592, 0.2649, 0.9548], ["N", 0.3127, 0.0051, 0.95], ["Si", 0.8791, 0.0629, 0.8828], ["N", 0.6909, 0.6026, 0.7545], ["O", 0.8277, 0.4016, 0.9098], ["O", 0.2856, 0.3984, 0.9105], ["O", 0.4112, 0.2532, 0.7669], ["Si", 0.5288, 0.9362, 0.7337], ["Si", 0.2182, 0.1711, 0.5917], ["O", 0.4802, 0.0514, 0.754], ["Si", 0.9222, 0.3939, 0.9454], ["Si", 0.8832, 0.0607, 0.8023], ["N", 0.6281, 0.6387, 0.4753], ["O", 0.7334, 0.5625, 0.8662], ["O", 0.5965, 0.071, 0.5579], ["N", 0.6486, 0.2762, 0.5347], ["O", 0.2572, 0.0836, 0.767], ["O", 0.9928, 0.5233, 0.6377], ["O", 0.0285, 0.3746, 0.4874], ["O", 0.5135, 0.3514, 0.9056], ["O", 0.1031, 0.5732, 0.7164], ["O", 0.9936, 0.9287, 0.5642], ["O", 0.7991, 0.3588, 0.8357], ["O", 0.5948, 0.976, 0.6937], ["O", 0.6096, 0.3897, 0.6083], ["Si", 0.4131, 0.2241, 0.6582], ["O", 0.9507, 0.999, 0.4921], ["O", 0.9408, 0.8601, 0.9682], ["Si", 0.8786, 0.1056, 0.6922], ["Si", 0.7405, 0.2334, 0.8369], ["Si", 0.4038, 0.3809, 0.9345], ["N", 0.7411, 0.1608, 0.7], ["N", 0.005, 0.0396, 0.9133], ["Si", 0.0536, 0.026, 0.6316], ["Si", 0.3636, 0.8746, 0.9312], ["N", 0.2672, 0.6902, 0.7472], ["O", 0.4208, 0.5126, 0.9539], ["Si", 0.3544, 0.8012, 0.7672], ["O", 0.1741, 0.5944, 0.6036], ["Si", 0.9058, 0.4536, 0.6645], ["O", 0.3196, 0.5394, 0.6976], ["Si", 0.066, 0.7921, 0.6786], ["Si", 0.5663, 0.5533, 0.7778], ["N", 0.6042, 0.6434, 0.9813], ["Si", 0.7091, 0.7515, 0.7403], ["N", 0.6698, 0.7792, 0.8445], ["Si", 0.0759, 0.4961, 0.8818], ["O", 0.1408, 0.3945, 0.8563], ["Si", 0.3728, 0.1383, 0.7464], ["N", 0.3761, 0.2522, 0.9594], ["Si", 0.8971, 0.9172, 0.526], ["O", 0.3598, 0.02, 0.8307], ["Si", 0.418, 0.626, 0.5731], ["O", 0.4368, 0.3376, 0.563], ["O", 0.903, 0.3312, 0.6426], ["O", 0.4479, 0.9096, 0.8939], ["O", 0.7474, 0.6427, 0.5466], ["Si", 0.7917, 0.252, 0.5404], ["Si", 0.2198, 0.6318, 0.6995], ["O", 0.6144, 0.0957, 0.4757], ["O", 0.1227, 0.6865, 0.9678], ["O", 0.9588, 0.7211, 0.6616], ["Si", 0.7644, 0.8912, 0.66], ["Si", 0.5794, 0.1573, 0.5186], ["O", 0.5422, 0.6405, 0.8991], ["Si", 0.0515, 0.5269, 0.7599], ["O", 0.8937, 0.7469, 0.8333], ["N", 0.6211, 0.8523, 0.7621], ["O", 0.1693, 0.1031, 0.4705], ["O", 0.8273, 0.8378, 0.6203], ["Si", 0.0236, 0.3141, 0.7246], ["O", 0.037, 0.4554, 0.927], ["Si", 0.9634, 0.429, 0.5259], ["Si", 0.2485, 0.3183, 0.872], ["Si", 0.3602, 0.2727, 0.5294], ["N", 0.8575, 0.9545, 0.697], ["O", 0.0783, 0.3865, 0.7626], ["O", 0.4451, 0.7997, 0.8053], ["Si", 0.2265, 0.717, 0.6137], ["Si", 0.0279, 0.2604, 0.6402], ["O", 0.6054, 0.2566, 0.8394], ["O", 0.4445, 0.36, 0.6618], ["O", 0.802, 0.9541, 0.8173], ["N", 0.8765, 0.7882, 0.5057], ["Si", 0.5181, 0.4555, 0.6374], ["N", 0.9548, 0.6671, 0.5784], ["O", 0.7711, 0.1513, 0.8772], ["N", 0.7828, 0.1682, 0.7914], ["O", 0.2799, 0.3629, 0.5037], ["N", 0.0539, 0.8149, 0.7301], ["O", 0.3306, 0.1913, 0.6212], ["O", 0.155, 0.6077, 0.8911], ["O", 0.9438, 0.4239, 0.7105], ["O", 0.3558, 0.1672, 0.6986], ["O", 0.5876, 0.5475, 0.6663], ["Si", 0.5, 0.6388, 0.9458], ["N", 0.9086, 0.5498, 0.7725], ["Si", 0.5766, 0.8493, 0.8121], ["O", 0.1604, 0.8091, 0.5875], ["O", 0.7974, 0.163, 0.579], ["O", 0.0597, 0.9139, 0.6567], ["Si", 0.7011, 0.624, 0.6667], ["O", 0.0406, 0.7979, 0.903], ["O", 0.3788, 0.0049, 0.4848], ["Si", 0.3004, 0.5079, 0.4972], ["N", 0.3076, 0.4634, 0.781], ["O", 0.5384, 0.1656, 0.6534], ["O", 0.1985, 0.9441, 0.5244], ["N", 0.2758, 0.1601, 0.5428], ["Si", 0.4944, 0.2615, 0.8678], ["O", 0.5696, 0.975, 0.8325], ["O", 0.8612, 0.3661, 0.5508], ["N", 0.1625, 0.0339, 0.6001], ["O", 0.4566, 0.2084, 0.5028], ["O", 0.6108, 0.1362, 0.9808], ["Si", 0.7211, 0.0465, 0.5805], ["O", 0.1508, 0.0093, 0.8407], ["N", 0.2004, 0.1861, 0.8939], ["O", 0.1695, 0.1537, 0.9791], ["O", 0.5872, 0.4895, 0.5363], ["N", 0.93, 0.5553, 0.5039], ["O", 0.8722, 0.4535, 0.9847], ["Si", 0.4025, 0.3671, 0.7939], ["O", 0.4144, 0.8589, 0.7277], ["N", 0.1136, 0.258, 0.6022]]}, "structure_after_r2scan": {"lattice_angstrom": [[11.771, 0.0, 0.0], [0.0, 11.771, 0.0], [0.0, 0.0, 32.898]], "sites_fractional": [["Al", 0.0208, 0.0178, 0.4506], ["In", 0.2137, 0.2514, 0.4403], ["Al", 0.0254, 0.4983, 0.4616], ["In", 0.2187, 0.6987, 0.4392], ["Al", 0.4774, 0.018, 0.4485], ["In", 0.7432, 0.2186, 0.4434], ["Al", 0.5148, 0.5336, 0.4448], ["In", 0.7406, 0.7319, 0.4516], ["As", 0.0985, 0.388, 0.3975], ["As", 0.3783, 0.1418, 0.4007], ["As", 0.1097, 0.8677, 0.4055], ["As", 0.394, 0.638, 0.3964], ["As", 0.6171, 0.3729, 0.4063], ["As", 0.8992, 0.1213, 0.4003], ["As", 0.6073, 0.878, 0.4087], ["As", 0.8945, 0.6251, 0.4067], ["Al", 0.9996, 0.251, 0.3551], ["In", 0.249, 0.9965, 0.3597], ["Al", 0.9932, 0.7466, 0.3584], ["In", 0.2543, 0.5012, 0.3572], ["Al", 0.5039, 0.2562, 0.3576], ["In", 0.7472, 0.9944, 0.3603], ["Al", 0.5088, 0.7622, 0.3564], ["In", 0.7574, 0.5024, 0.3611], ["As", 0.1142, 0.125, 0.3131], ["As", 0.3858, 0.375, 0.3131], ["As", 0.1142, 0.625, 0.3131], ["As", 0.3858, 0.875, 0.3131], ["As", 0.6142, 0.125, 0.3131], ["As", 0.8858, 0.375, 0.3131], ["As", 0.6142, 0.625, 0.3131], ["As", 0.8858, 0.875, 0.3131], ["Al", 0.0, 0.0, 0.2683], ["In", 0.25, 0.25, 0.2683], ["Al", 0.0, 0.5, 0.2683], ["In", 0.25, 0.75, 0.2683], ["Al", 0.5, 0.0, 0.2683], ["In", 0.75, 0.25, 0.2683], ["Al", 0.5, 0.5, 0.2683], ["In", 0.75, 0.75, 0.2683], ["As", 0.1142, 0.375, 0.2236], ["As", 0.3858, 0.125, 0.2236], ["As", 0.1142, 0.875, 0.2236], ["As", 0.3858, 0.625, 0.2236], ["As", 0.6142, 0.375, 0.2236], ["As", 0.8858, 0.125, 0.2236], ["As", 0.6142, 0.875, 0.2236], ["As", 0.8858, 0.625, 0.2236], ["Al", 0.0, 0.25, 0.1789], ["In", 0.25, 0.0, 0.1789], ["Al", 0.0, 0.75, 0.1789], ["In", 0.25, 0.5, 0.1789], ["Al", 0.5, 0.25, 0.1789], ["In", 0.75, 0.0, 0.1789], ["Al", 0.5, 0.75, 0.1789], ["In", 0.75, 0.5, 0.1789], ["As", 0.1142, 0.125, 0.1342], ["As", 0.3858, 0.375, 0.1342], ["As", 0.1142, 0.625, 0.1342], ["As", 0.3858, 0.875, 0.1342], ["As", 0.6142, 0.125, 0.1342], ["As", 0.8858, 0.375, 0.1342], ["As", 0.6142, 0.625, 0.1342], ["As", 0.8858, 0.875, 0.1342], ["Al", 0.9971, 0.9979, 0.0905], ["In", 0.2459, 0.2585, 0.0886], ["Al", 0.995, 0.5036, 0.0872], ["In", 0.246, 0.7529, 0.092], ["Al", 0.4995, 0.9989, 0.0917], ["In", 0.7439, 0.2596, 0.0868], ["Al", 0.5016, 0.4917, 0.0886], ["In", 0.7519, 0.7522, 0.0899], ["As", 0.1116, 0.3795, 0.0382], ["As", 0.3793, 0.116, 0.0498], ["As", 0.1009, 0.8625, 0.0462], ["As", 0.3886, 0.634, 0.0499], ["As", 0.5929, 0.3617, 0.0386], ["As", 0.8975, 0.1281, 0.0444], ["As", 0.6147, 0.8808, 0.0454], ["As", 0.8796, 0.629, 0.0434], ["Al", 0.0338, 0.2169, 0.9947], ["In", 0.2392, 0.9911, 0.0094], ["Al", 0.998, 0.7435, 0.9956], ["In", 0.242, 0.5361, 0.0021], ["Al", 0.479, 0.1923, 0.9913], ["In", 0.7213, 0.0438, 0.0081], ["Al", 0.5125, 0.7455, 0.003], ["In", 0.7133, 0.5221, 0.0033], ["O", 0.7654, 0.9403, 0.5473], ["N", 0.354, 0.2896, 0.8395], ["Si", 0.0693, 0.0757, 0.871], ["O", 0.5346, 0.5766, 0.8209], ["Si", 0.1126, 0.9057, 0.5633], ["Si", 0.7778, 0.4804, 0.7411], ["Si", 0.0277, 0.5387, 0.5909], ["N", 0.1719, 0.554, 0.4723], ["Si", 0.6081, 0.623, 0.8583], ["O", 0.398, 0.4759, 0.4681], ["O", 0.4497, 0.5945, 0.7475], ["Si", 0.8612, 0.6417, 0.5287], ["O", 0.0379, 0.4363, 0.5602], ["Si", 0.6081, 0.5989, 0.5242], ["O", 0.2403, 0.7812, 0.9102], ["N", 0.9065, 0.1825, 0.7268], ["Si", 0.7661, 0.2112, 0.7416], ["Si", 0.2245, 0.9752, 0.8039], ["Si", 0.2534, 0.1333, 0.9396], ["Si", 0.9431, 0.881, 0.9193], ["O", 0.3191, 0.5547, 0.5371], ["O", 0.9334, 0.9716, 0.7648], ["O", 0.8149, 0.1781, 0.4974], ["O", 0.8159, 0.7667, 0.7511], ["Si", 0.3256, 0.5341, 0.7454], ["Si", 0.8642, 0.692, 0.6165], ["Si", 0.8094, 0.4391, 0.8643], ["N", 0.9478, 0.1028, 0.649], ["O", 0.5137, 0.6666, 0.5531], ["O", 0.7333, 0.3475, 0.7439], ["N", 0.8233, 0.8975, 0.8888], ["Si", 0.6186, 0.066, 0.6673], ["Si", 0.9279, 0.6074, 0.814], ["Si", 0.444, 0.991, 0.8585], ["N", 0.2106, 0.839, 0.7861], ["N", 0.6859, 0.7393, 0.684], ["Si", 0.2457, 0.0363, 0.5027], ["Si", 0.7821, 0.8234, 0.8457], ["O", 0.7771, 0.5085, 0.6872], ["N", 0.9343, 0.509, 0.8528], ["Si", 0.5551, 0.3556, 0.5584], ["Si", 0.1209, 0.7354, 0.767], ["O", 0.4584, 0.1124, 0.8811], ["N", 0.9427, 0.0887, 0.8398], ["N", 0.6884, 0.9878, 0.6302], ["N", 0.0614, 0.622, 0.7922], ["N", 0.175, 0.7124, 0.6633], ["O", 0.3384, 0.7051, 0.5988], ["O", 0.5117, 0.3985, 0.7797], ["O", 0.0736, 0.2709, 0.6816], ["O", 0.4198, 0.5105, 0.6064], ["Si", 0.1286, 0.7052, 0.9157], ["Si", 0.9028, 0.8645, 0.7351], ["O", 0.7579, 0.6032, 0.6236], ["N", 0.4167, 0.7548, 0.9578], ["O", 0.9354, 0.2585, 0.9601], ["N", 0.2944, 0.9893, 0.9474], ["Si", 0.8587, 0.0422, 0.88], ["N", 0.6692, 0.5803, 0.751], ["O", 0.8159, 0.3704, 0.9061], ["O", 0.2699, 0.3825, 0.9069], ["O", 0.3868, 0.2323, 0.7634], ["Si", 0.5056, 0.9138, 0.7313], ["Si", 0.1978, 0.1511, 0.5891], ["O", 0.4584, 0.0304, 0.7511], ["Si", 0.9075, 0.3829, 0.9429], ["Si", 0.8616, 0.0394, 0.7999], ["N", 0.6084, 0.6238, 0.4741], ["O", 0.7154, 0.54, 0.8654], ["O", 0.5786, 0.052, 0.5554], ["N", 0.6327, 0.2586, 0.5329], ["O", 0.2346, 0.061, 0.7642], ["O", 0.9751, 0.5048, 0.6362], ["O", 0.0137, 0.3546, 0.4848], ["O", 0.4947, 0.3348, 0.9013], ["O", 0.0819, 0.5508, 0.7142], ["O", 0.9766, 0.9036, 0.5587], ["O", 0.7767, 0.3389, 0.8323], ["O", 0.5685, 0.9518, 0.6903], ["O", 0.5924, 0.3734, 0.606], ["Si", 0.3926, 0.2019, 0.6558], ["O", 0.9274, 0.9749, 0.4867], ["O", 0.9243, 0.8427, 0.966], ["Si", 0.8573, 0.0823, 0.6899], ["Si", 0.7193, 0.2127, 0.834], ["Si", 0.3871, 0.3646, 0.9314], ["N", 0.7188, 0.1354, 0.6976], ["N", 0.9835, 0.0231, 0.9107], ["Si", 0.0421, 0.0116, 0.6317], ["Si", 0.345, 0.8575, 0.9291], ["N", 0.2448, 0.6692, 0.7453], ["O", 0.4064, 0.4956, 0.9516], ["Si", 0.3324, 0.779, 0.7657], ["O", 0.1564, 0.5749, 0.6012], ["Si", 0.8863, 0.4346, 0.6621], ["O", 0.2988, 0.5192, 0.6953], ["Si", 0.049, 0.7756, 0.6769], ["Si", 0.5457, 0.5312, 0.7751], ["N", 0.5919, 0.6315, 0.9779], ["Si", 0.6873, 0.7297, 0.7375], ["N", 0.6502, 0.7561, 0.8415], ["Si", 0.0592, 0.4774, 0.8782], ["O", 0.1257, 0.3783, 0.8519], ["Si", 0.3502, 0.1159, 0.7438], ["N", 0.3614, 0.2359, 0.9559], ["Si", 0.8777, 0.8963, 0.5224], ["O", 0.3413, 0.9994, 0.8269], ["Si", 0.4016, 0.6069, 0.5718], ["O", 0.42, 0.3173, 0.562], ["O", 0.8819, 0.3136, 0.6394], ["O", 0.4273, 0.891, 0.891], ["O", 0.7313, 0.615, 0.5447], ["Si", 0.7753, 0.2319, 0.5394], ["Si", 0.1981, 0.6104, 0.6976], ["O", 0.5978, 0.0814, 0.4735], ["O", 0.106, 0.6733, 0.9647], ["O", 0.9425, 0.7076, 0.6579], ["Si", 0.7455, 0.8687, 0.657], ["Si", 0.5627, 0.1404, 0.5167], ["O", 0.5228, 0.6214, 0.8964], ["Si", 0.0305, 0.5047, 0.7579], ["O", 0.873, 0.7251, 0.8309], ["N", 0.5986, 0.83, 0.7593], ["O", 0.1513, 0.0875, 0.4687], ["O", 0.8041, 0.8148, 0.6165], ["Si", 0.0007, 0.2924, 0.7223], ["O", 0.0262, 0.4279, 0.9224], ["Si", 0.9483, 0.4084, 0.5234], ["Si", 0.2303, 0.3009, 0.8692], ["Si", 0.3432, 0.2544, 0.5282], ["N", 0.8384, 0.931, 0.6937], ["O", 0.0562, 0.3642, 0.7602], ["O", 0.4246, 0.7764, 0.8032], ["Si", 0.2081, 0.6974, 0.6121], ["Si", 0.0048, 0.2396, 0.638], ["O", 0.5842, 0.2359, 0.8355], ["O", 0.4258, 0.3376, 0.6594], ["O", 0.7811, 0.9319, 0.8147], ["N", 0.8537, 0.7663, 0.5035], ["Si", 0.4983, 0.4347, 0.6353], ["N", 0.9369, 0.6454, 0.5757], ["O", 0.7502, 0.1298, 0.8739], ["N", 0.7613, 0.1464, 0.7889], ["O", 0.2639, 0.3463, 0.503], ["N", 0.0324, 0.7926, 0.7284], ["O", 0.3096, 0.1711, 0.6188], ["O", 0.1333, 0.5922, 0.8874], ["O", 0.9214, 0.4027, 0.7083], ["O", 0.334, 0.1435, 0.6957], ["O", 0.5684, 0.527, 0.6638], ["Si", 0.4856, 0.6238, 0.9438], ["N", 0.8872, 0.5278, 0.77], ["Si", 0.556, 0.8268, 0.8098], ["O", 0.1418, 0.7904, 0.5864], ["O", 0.7785, 0.143, 0.5779], ["O", 0.0517, 0.9015, 0.658], ["Si", 0.682, 0.6031, 0.6641], ["O", 0.0245, 0.784, 0.8998], ["O", 0.36, 0.9903, 0.4812], ["Si", 0.2853, 0.49, 0.4947], ["N", 0.2848, 0.4418, 0.7779], ["O", 0.5173, 0.1427, 0.6504], ["O", 0.1826, 0.9248, 0.522], ["N", 0.2576, 0.1421, 0.5405], ["Si", 0.4745, 0.2423, 0.8645], ["O", 0.5492, 0.9533, 0.8295], ["O", 0.846, 0.3458, 0.5483], ["N", 0.1424, 0.0141, 0.5966], ["O", 0.4402, 0.1926, 0.5011], ["O", 0.6019, 0.1273, 0.9772], ["Si", 0.7026, 0.026, 0.5782], ["O", 0.1318, 0.9913, 0.8391], ["N", 0.1807, 0.1699, 0.8912], ["O", 0.1536, 0.1422, 0.9767], ["O", 0.5638, 0.4696, 0.5328], ["N", 0.914, 0.5343, 0.501], ["O", 0.8602, 0.4721, 0.9744], ["Si", 0.3801, 0.3459, 0.7907], ["O", 0.3904, 0.8374, 0.726], ["N", 0.0909, 0.2351, 0.6001]]}, "definitions": "The barrier for holes is the channel's valence edge less the insulator's, and that for electrons is the insulator's conduction edge less the channel's. By our own rule, the glass's valence edge passes over one filled level for every 20 anions, which in oxides usually puts it 0.2 to 0.7 eV under the highest, and with nitrogen can put it further. Its conduction edge passes over up to as many empty levels that are spread over fewer than ten atoms.", "run_times": ["r²SCAN and HSE06 on the channel's crystal in our DFT code (8 atoms): 322 s on 16 vCPUs (Intel Xeon).", "melt, quench and vibrations of the glass with PET-MAD, 6 runs (118 atoms): 2,823 to 2,901 s each on 4 vCPUs (AMD EPYC).", "r²SCAN relaxation of the glass in our DFT code, 6 runs (118 atoms): 81 to 374 s each on 16 vCPUs (AMD EPYC, Intel Xeon).", "levels of the glass in our DFT code, once with HSE06 and twice with dielectric-dependent PBE0, 6 runs (118 atoms): 159 to 203 s each on 16 vCPUs (AMD EPYC).", "melt and quench of the insulator on the channel with PET-MAD, 10 runs (268 atoms): 621 to 1,804 s each on 16 vCPUs (AMD EPYC, Intel Xeon).", "r²SCAN relaxation of the stack in our DFT code, 10 runs (268 atoms): 190 to 486 s each on 16 vCPUs (AMD EPYC, Intel Xeon)."]}